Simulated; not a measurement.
{"subject": "A step of wet etching: the Si–C bond of Si(OH)₃–C≡CH, attacked in water by water, with 3 further water molecules", "context": "The cluster is a free molecule that stands for one site of a low-k film, as made or after a plasma, with no lattice to hold it. The etchant is met in rinses and every aqueous bath. Clusters and etchants are crossed systematically, so this needn't be a workable etch, and one step's rate isn't a film's etch rate.", "cluster_smiles": "C#[C:2][Si:1](O)(O)O", "etchant_smiles": "[OH2:3]", "numbered_atoms": "1 is the centre, 2 leaves it, and 3 or an atom like it attacks. Protons on N, O, S and halogens are free to move, so the names are of the starting forms.", "total_charge": 0, "method": {"search": "A learned potential (OrbMol-v2), with a correction for the solvent that we fitted to DFT, searched at random for the complexes, intermediates and saddles, with protons passing directly or by way of the other molecules. It kept only paths on which the named etchant breaks the named bond, though a water may bind the centre too, and which leave the cluster's other bonds whole. So an attack by another of the molecules, on another bond or on a capping group may be faster. Most of that search ran on a quicker network that we taught to copy the potential, which then refined the lowest. All structures are closed shells, so no path by way of radicals, or of the solid's own electrons and holes, was searched.", "structures_and_vibrations": "B3LYP-D4 in PySCF, in a C-PCM continuum of water with SMD's radii (but at least 2 Å for metals), then converged the lowest candidates, followed each saddle downhill to both its ends by relaxations in short steps, and gave the vibrations, by differences of its forces. Its basis is def2-SVP on H to F, and def2-TZVP on heavier atoms without the main groups' f functions, with diffuse functions on N, chalcogens and halogens. Every structure, vibration and energy here is from DFT or beyond. ", "energies": "Final energies are single points by PySCF, in the def2-TZVPD basis with density fitting, in SMD's continuum of water at 25 °C, with SMD18's radii for Br and I and at least 2 Å for each metal. Elements past Kr have def2's scalar-relativistic core potentials, and there is no other relativity, no spin–orbit coupling and no counterpoise correction. The second continuum is C-PCM, with 1.2 times the van der Waals radii (1.32 Å for H, and at least 2.4 Å for metals) and no surface tensions. The values in a vacuum are on the same structures. There most ions with two or more negative charges don't bind their last electrons, which only the basis holds in. CCSD(T) is a composite estimate of its basis limit in a vacuum, with ωB97M-V's solvation energy added: Hartree–Fock in quadruple zeta, MP2's correlation extrapolated from triple and quadruple zeta (both by PySCF), and Psi4's DLPNO-CCSD(T) less its local MP2 in triple zeta, with its normal cut-offs, but for a tight one on pairs and looser ones on triples. The bases are jun-cc-pV(n+d)Z for H, B to F and Al to Cl, cc-pwCVnZ for the d block, and aug-cc-pwCVnZ less its highest diffuse shell for the heavier p block, with core potentials from Cu on. The d block's outer cores and the heavier p block's d shells are correlated, and other cores are frozen. On 14 small reactions of ours, the local approximation was 0.014 eV (0.6% of their mean size) from canonical CCSD(T) on average, and at most 0.04 eV (3%), and bound every complex a little too weakly.", "charges_and_bond_orders": "Charges, Wiberg's bond orders (both in intrinsic atomic orbitals) and frontier levels are ωB97M-V's in SMD. Atoms are numbered by their lines in that point's own structure, and angles are in degrees.", "free_energies": "A free energy adds to each method's energy the zero-point and thermal terms of a rigid rotor and harmonic oscillator, with Grimme's free-rotor entropy for soft modes, at 1 mol/L. Each state is the lowest arrangement that was found for it, with no symmetry number or entropy of conformers, so values are for one bond. Changes of conformer and of hydrogen bonds, the moves of protons away from an intermediate's centre or within the reactants' and products' complexes, and a metal's uptake of water are all taken to be fast.", "barriers_and_rates": "The barrier is the largest rise in free energy along the path, from the separate reactants, their complex, or any intermediate that is reached before that rise's top. B3LYP-D4, with estimated thermal terms, judges which minima off the path are so reached. But where such a minimum seemed deep enough to raise the barrier, and its way in lay within about 30 kJ/mol of that top, ωB97M-V at 25 °C settles it for all methods. Every method's barrier is along the path that is lowest by ωB97M-V, which needn't be its own lowest. Rates are Eyring's, with no tunnelling or recrossing. The continuum is that of pure water at 25 °C at every temperature, which is a rough stand-in for a hot or concentrated bath, and its own entropy is counted in the energy. Bringing molecules together costs a gas's entropy here, so a barrier from the separate reactants probably grows too fast with temperature, by roughly 15 kJ/mol in 100 K, and these rates give no reliable activation energy."}, "known_errors": "These calculations missed their check against measurements, in every method. On 31 measured rates of molecules in water, ωB97M-V's barriers are 13 kJ/mol (17%) off on average, which is over a hundredfold in rate. It orders 49 of 53 clearly different pairs of molecules' rates rightly, but its differences are about as far off as the measured ones are large. Against 19 etch rates of Si, Ge and their compounds, each taken as one site's barrier, it's 27 kJ/mol (30%) off, and orders only 16 of 21 clear pairs rightly, so it doesn't predict selectivities. Its 22 activation energies are 30 kJ/mol (51%) too low on average. No molecule tested an oxidation, fluoride's attack on Si, or any bond of Si or Ge but Si–O, and nothing tested HfO₂, ZrO₂, a low-k film or any III–V compound but AlN. In our own tests, three new searches in place of the one, with an earlier and less thorough way of following them up, moved 102 barriers by 4 kJ/mol (6%) on average, 13 of them by over 10, and by at most 26. Converging and vibrating the structures again in a triple-zeta basis on every atom moved 21 smaller cases' barriers by 1.2 kJ/mol (1.4%) on average, and by at most 4. The forces leave out the grid's response. Adding it, on a finer grid, moved 34 structures' free energies by 0.3 kJ/mol on average (0.4% of a typical barrier), and by at most 3.", "separate_reactants": {"about": "The zero of every level is the cluster alone at 1 mol/L, and the etchant together with its waters at 13.8 mol/L, which is pure water's 55.3 shared among such clusters, each in the continuum.", "cluster": {"centre": "Si3", "centre's_charge": 1.88, "centre's_neighbours": [{"atoms": "Si3–C2", "group": "C(C), which leaves", "length_ang": 1.821, "bond_order": 0.73, "charge": -0.52}, {"atoms": "Si3–O4", "group": "OH", "length_ang": 1.633, "bond_order": 0.76, "charge": -0.91, "hydrogen_bonds_accepted": 0, "angle_from_the_leaving_atom": 111}, {"atoms": "Si3–O5", "group": "OH", "length_ang": 1.633, "bond_order": 0.76, "charge": -0.91, "hydrogen_bonds_accepted": 0, "angle_from_the_leaving_atom": 111}, {"atoms": "Si3–O6", "group": "OH", "length_ang": 1.633, "bond_order": 0.76, "charge": -0.91, "hydrogen_bonds_accepted": 0, "angle_from_the_leaving_atom": 111}], "highest_filled_eV": -10.763, "lowest_empty_eV": 0.729}, "etchant_with_its_waters": {"molecules": "4 H₂O", "highest_filled_eV": -11.552}}, "mechanism": "associative: the centre takes a new group, and the bond breaks afterwards", "lowest_path_found": [{"point": "the reactants' complex", "molecules": "SiC₂H₄O₃ + 4 H₂O", "free_energy_at_25_C_kJ_per_mol": {"ωB97M-V": 11.2, "PBE0-D3(BJ)": 5.7, "r²SCAN-D4": 5.9, "LC-ωPBE-D3(BJ)": 11.5, "CCSD(T)": 12.9, "ωB97M-V in C-PCM": 8.7}, "energy_without_thermal_terms_by_ωB97M-V_kJ_per_mol": -39.4, "centre": "Si3", "centre's_charge": 1.83, "centre's_neighbours": [{"atoms": "Si3–C2", "group": "C(C), which leaves", "length_ang": 1.824, "bond_order": 0.76, "charge": -0.49}, {"atoms": "Si3–O4", "group": "OH", "length_ang": 1.657, "bond_order": 0.7, "charge": -0.89, "hydrogen_bonds_accepted": 1, "angle_from_the_leaving_atom": 109}, {"atoms": "Si3–O5", "group": "OH", "length_ang": 1.621, "bond_order": 0.8, "charge": -0.94, "hydrogen_bonds_accepted": 0, "angle_from_the_leaving_atom": 108}, {"atoms": "Si3–O6", "group": "OH", "length_ang": 1.624, "bond_order": 0.8, "charge": -0.94, "hydrogen_bonds_accepted": 0, "angle_from_the_leaving_atom": 107}]}, {"point": "saddle 1", "what": "Between the two ends of its descents, Si3–O7 forms, H16 moves from O7 to O9 and H19 moves from O9 to O8.", "unstable_mode_per_cm": "660i", "that_mode_mostly_changes": ["O8–H19", "O9–H19"], "free_energy_at_25_C_kJ_per_mol": {"ωB97M-V": 83.2, "PBE0-D3(BJ)": 76.4, "r²SCAN-D4": 68.9, "LC-ωPBE-D3(BJ)": 79.2, "CCSD(T)": 95.5, "ωB97M-V in C-PCM": 96.6}, "energy_without_thermal_terms_by_ωB97M-V_kJ_per_mol": 28.9, "centre": "Si3", "centre's_charge": 1.78, "centre's_neighbours": [{"atoms": "Si3–C2", "group": "C(C), which leaves", "length_ang": 1.872, "bond_order": 0.68, "charge": -0.46}, {"atoms": "Si3–O4", "group": "OH", "length_ang": 1.707, "bond_order": 0.65, "charge": -0.88, "hydrogen_bonds_accepted": 1, "angle_from_the_leaving_atom": 119}, {"atoms": "Si3–O5", "group": "OH", "length_ang": 1.748, "bond_order": 0.58, "charge": -0.96, "hydrogen_bonds_accepted": 0, "angle_from_the_leaving_atom": 93}, {"atoms": "Si3–O6", "group": "OH", "length_ang": 1.686, "bond_order": 0.7, "charge": -0.92, "hydrogen_bonds_accepted": 0, "angle_from_the_leaving_atom": 118}, {"atoms": "Si3–O7", "group": "OH", "length_ang": 1.818, "bond_order": 0.5, "charge": -0.87, "hydrogen_bonds_accepted": 1, "angle_from_the_leaving_atom": 87}], "other_changing_bonds": [{"atoms": "O7–H16", "length_ang": 1.484, "bond_order": 0.22}, {"atoms": "O8–H19", "length_ang": 1.23, "bond_order": 0.4}, {"atoms": "O9–H16", "length_ang": 1.047, "bond_order": 0.62}, {"atoms": "O9–H19", "length_ang": 1.195, "bond_order": 0.44}]}, {"point": "intermediate 1", "what": "an adduct", "molecules": "SiC₂H₅O₄⁻ + H₃O⁺ + 2 H₂O", "free_energy_at_25_C_kJ_per_mol": {"ωB97M-V": 77.0, "PBE0-D3(BJ)": 72.0, "r²SCAN-D4": 66.3, "LC-ωPBE-D3(BJ)": 75.6, "CCSD(T)": 86.6, "ωB97M-V in C-PCM": 85.6}, "energy_without_thermal_terms_by_ωB97M-V_kJ_per_mol": 10.5, "centre": "Si3", "centre's_charge": 1.76, "centre's_neighbours": [{"atoms": "Si3–C2", "group": "C(C), which leaves", "length_ang": 1.938, "bond_order": 0.65, "charge": -0.45}, {"atoms": "Si3–O4", "group": "OH", "length_ang": 1.689, "bond_order": 0.7, "charge": -0.92, "hydrogen_bonds_accepted": 0, "angle_from_the_leaving_atom": 92}, {"atoms": "Si3–O5", "group": "OH", "length_ang": 1.769, "bond_order": 0.54, "charge": -0.9, "hydrogen_bonds_accepted": 1, "angle_from_the_leaving_atom": 177}, {"atoms": "Si3–O6", "group": "OH", "length_ang": 1.727, "bond_order": 0.6, "charge": -0.86, "hydrogen_bonds_accepted": 1, "angle_from_the_leaving_atom": 91}, {"atoms": "Si3–O8", "group": "OH", "length_ang": 1.704, "bond_order": 0.65, "charge": -0.89, "hydrogen_bonds_accepted": 1, "angle_from_the_leaving_atom": 89}]}, {"point": "saddle 2", "what": "Between the two ends of its descents, Si3–C2 breaks, H14 moves from O6 to C2 and H16 moves from O7 to O6.", "unstable_mode_per_cm": "146i", "that_mode_mostly_changes": ["C2–Si3"], "free_energy_at_25_C_kJ_per_mol": {"ωB97M-V": 102.0, "PBE0-D3(BJ)": 102.4, "r²SCAN-D4": 98.5, "LC-ωPBE-D3(BJ)": 110.2, "CCSD(T)": 117.9, "ωB97M-V in C-PCM": 115.9}, "energy_without_thermal_terms_by_ωB97M-V_kJ_per_mol": 45.0, "centre": "Si3", "centre's_charge": 1.88, "centre's_neighbours": [{"atoms": "Si3–C2", "group": "C(C), which leaves", "length_ang": 2.641, "bond_order": 0.22, "charge": -0.55}, {"atoms": "Si3–O4", "group": "OH", "length_ang": 1.658, "bond_order": 0.7, "charge": -0.89, "hydrogen_bonds_accepted": 1, "angle_from_the_leaving_atom": 79}, {"atoms": "Si3–O5", "group": "OH", "length_ang": 1.657, "bond_order": 0.7, "charge": -0.93, "hydrogen_bonds_accepted": 0, "angle_from_the_leaving_atom": 176}, {"atoms": "Si3–O6", "group": "OH", "length_ang": 1.673, "bond_order": 0.67, "charge": -0.88, "hydrogen_bonds_accepted": 1, "angle_from_the_leaving_atom": 79}, {"atoms": "Si3–O8", "group": "OH", "length_ang": 1.646, "bond_order": 0.75, "charge": -0.91, "hydrogen_bonds_accepted": 0, "angle_from_the_leaving_atom": 81}]}, {"point": "the products' complex", "molecules": "SiH₄O₄ + C₂H₂ + 3 H₂O", "free_energy_at_25_C_kJ_per_mol": {"ωB97M-V": -50.2, "PBE0-D3(BJ)": -45.1, "r²SCAN-D4": -50.4, "LC-ωPBE-D3(BJ)": -47.7, "CCSD(T)": -47.2, "ωB97M-V in C-PCM": -49.3}, "energy_without_thermal_terms_by_ωB97M-V_kJ_per_mol": -92.6, "centre": "Si3", "centre's_charge": 1.95, "centre's_neighbours": [{"atoms": "Si3–C2", "group": "CH(C), which leaves", "length_ang": 4.017, "bond_order": 0, "charge": -0.24}, {"atoms": "Si3–O4", "group": "OH", "length_ang": 1.635, "bond_order": 0.75, "charge": -0.92, "hydrogen_bonds_accepted": 0}, {"atoms": "Si3–O5", "group": "OH", "length_ang": 1.63, "bond_order": 0.77, "charge": -0.95, "hydrogen_bonds_accepted": 0}, {"atoms": "Si3–O6", "group": "OH", "length_ang": 1.63, "bond_order": 0.76, "charge": -0.94, "hydrogen_bonds_accepted": 0}, {"atoms": "Si3–O9", "group": "OH", "length_ang": 1.649, "bond_order": 0.71, "charge": -0.89, "hydrogen_bonds_accepted": 1}], "imaginary_modes_counted_as_real_per_cm": ["14i", "10i"]}], "barrier": {"at_25_C_kJ_per_mol": {"ωB97M-V": 102.0, "PBE0-D3(BJ)": 102.4, "r²SCAN-D4": 98.5, "LC-ωPBE-D3(BJ)": 110.2, "CCSD(T)": 117.9, "ωB97M-V in C-PCM": 115.9}, "range_over_the_methods_kJ_per_mol": 19.4, "that_range_as_percent_of_ωB97M-V's_barrier": 19, "by_ωB97M-V_it_runs": "from the separate reactants to saddle 2", "its_parts_by_ωB97M-V_kJ_per_mol": {"energy_in_a_vacuum": 54.2, "the_continuum": -9.2, "zero_point_energy": 9.9, "thermal_enthalpy": -4.1, "minus_T_times_entropy": 51.2}, "the_same_rise_by_the_structures'_B3LYP-D4_kJ_per_mol": 126.1}, "rates": [{"celsius": 25, "barrier_by_ωB97M-V_kJ_per_mol": 102.0, "log10_of_the_rate_per_second_in_pure_water": {"ωB97M-V": -5.1, "PBE0-D3(BJ)": -5.2, "r²SCAN-D4": -4.5, "LC-ωPBE-D3(BJ)": -6.5, "CCSD(T)": -7.9, "ωB97M-V in C-PCM": -7.5}}, {"celsius": 80, "barrier_by_ωB97M-V_kJ_per_mol": 112.0, "log10_of_the_rate_per_second_in_pure_water": {"ωB97M-V": -3.7, "PBE0-D3(BJ)": -3.8, "r²SCAN-D4": -3.2, "LC-ωPBE-D3(BJ)": -4.9, "CCSD(T)": -6.1, "ωB97M-V in C-PCM": -5.8}}, {"celsius": 160, "barrier_by_ωB97M-V_kJ_per_mol": 126.9, "log10_of_the_rate_per_second_in_pure_water": {"ωB97M-V": -2.3, "PBE0-D3(BJ)": -2.4, "r²SCAN-D4": -1.9, "LC-ωPBE-D3(BJ)": -3.3, "CCSD(T)": -4.3, "ωB97M-V in C-PCM": -4.0}}], "another_path": {"mechanism": "associative: the centre takes a new group, and the bond breaks afterwards", "points": ["the reactants' complex", {"point": "saddle 3", "what": "Between the two ends of its descents, Si3–O10 forms.", "unstable_mode_per_cm": "148i", "that_mode_mostly_changes": ["Si3–O10"], "free_energy_at_25_C_kJ_per_mol": {"ωB97M-V": 50.0, "PBE0-D3(BJ)": 55.3, "r²SCAN-D4": 51.0, "LC-ωPBE-D3(BJ)": 54.7, "CCSD(T)": 55.4, "ωB97M-V in C-PCM": 52.5}, "energy_without_thermal_terms_by_ωB97M-V_kJ_per_mol": -5.6, "centre": "Si3", "centre's_charge": 1.79, "centre's_neighbours": [{"atoms": "Si3–C2", "group": "C(C), which leaves", "length_ang": 1.863, "bond_order": 0.72, "charge": -0.47}, {"atoms": "Si3–O4", "group": "OH", "length_ang": 1.652, "bond_order": 0.74, "charge": -0.91, "hydrogen_bonds_accepted": 0, "angle_from_the_leaving_atom": 102}, {"atoms": "Si3–O5", "group": "OH", "length_ang": 1.676, "bond_order": 0.68, "charge": -0.86, "hydrogen_bonds_accepted": 2, "angle_from_the_leaving_atom": 100}, {"atoms": "Si3–O6", "group": "OH", "length_ang": 1.647, "bond_order": 0.76, "charge": -0.9, "hydrogen_bonds_accepted": 0, "angle_from_the_leaving_atom": 98}, {"atoms": "Si3–O10", "group": "OH₂", "length_ang": 2.273, "bond_order": 0.21, "charge": -0.75, "hydrogen_bonds_accepted": 0, "angle_from_the_leaving_atom": 179}]}, {"point": "intermediate 2", "what": "an adduct", "molecules": "SiC₂H₆O₄ + 3 H₂O", "free_energy_at_25_C_kJ_per_mol": {"ωB97M-V": 43.5, "PBE0-D3(BJ)": 45.8, "r²SCAN-D4": 40.8, "LC-ωPBE-D3(BJ)": 46.0, "CCSD(T)": 47.3, "ωB97M-V in C-PCM": 47.2}, "energy_without_thermal_terms_by_ωB97M-V_kJ_per_mol": -18.1, "centre": "Si3", "centre's_charge": 1.77, "centre's_neighbours": [{"atoms": "Si3–C2", "group": "C(C), which leaves", "length_ang": 1.912, "bond_order": 0.68, "charge": -0.46}, {"atoms": "Si3–O4", "group": "OH", "length_ang": 1.674, "bond_order": 0.7, "charge": -0.92, "hydrogen_bonds_accepted": 0, "angle_from_the_leaving_atom": 96}, {"atoms": "Si3–O5", "group": "OH", "length_ang": 1.688, "bond_order": 0.67, "charge": -0.88, "hydrogen_bonds_accepted": 1, "angle_from_the_leaving_atom": 95}, {"atoms": "Si3–O6", "group": "OH₂", "length_ang": 1.909, "bond_order": 0.38, "charge": -0.71, "hydrogen_bonds_accepted": 0, "angle_from_the_leaving_atom": 179}, {"atoms": "Si3–O7", "group": "OH", "length_ang": 1.674, "bond_order": 0.7, "charge": -0.92, "hydrogen_bonds_accepted": 0, "angle_from_the_leaving_atom": 96}]}, {"point": "saddle 4", "what": "Between the two ends of its descents, Si3–C2 breaks, H12 moves from O4 to C2 and H15 moves from O7 to O8.", "unstable_mode_per_cm": "136i", "that_mode_mostly_changes": ["C2–H12", "C2–Si3"], "free_energy_at_25_C_kJ_per_mol": {"ωB97M-V": 103.5, "PBE0-D3(BJ)": 104.3, "r²SCAN-D4": 99.8, "LC-ωPBE-D3(BJ)": 113.8, "CCSD(T)": 118.3, "ωB97M-V in C-PCM": 114.2}, "energy_without_thermal_terms_by_ωB97M-V_kJ_per_mol": 49.6, "centre": "Si3", "centre's_charge": 1.92, "centre's_neighbours": [{"atoms": "Si3–C2", "group": "C(C), which leaves", "length_ang": 2.82, "bond_order": 0.14, "charge": -0.59}, {"atoms": "Si3–O4", "group": "OH", "length_ang": 1.648, "bond_order": 0.71, "charge": -0.9, "hydrogen_bonds_accepted": 1, "angle_from_the_leaving_atom": 74}, {"atoms": "Si3–O5", "group": "OH", "length_ang": 1.637, "bond_order": 0.76, "charge": -0.91, "hydrogen_bonds_accepted": 0, "angle_from_the_leaving_atom": 79}, {"atoms": "Si3–O6", "group": "OH", "length_ang": 1.654, "bond_order": 0.7, "charge": -0.89, "hydrogen_bonds_accepted": 1, "angle_from_the_leaving_atom": 77}, {"atoms": "Si3–O7", "group": "OH", "length_ang": 1.66, "bond_order": 0.69, "charge": -0.87, "hydrogen_bonds_accepted": 1, "angle_from_the_leaving_atom": 175}], "other_changing_bonds": [{"atoms": "C2–H12", "length_ang": 2.063, "bond_order": 0.07}]}, "the products' complex"], "barrier_at_25_C_kJ_per_mol": {"ωB97M-V": 103.5, "PBE0-D3(BJ)": 104.3, "r²SCAN-D4": 99.8, "LC-ωPBE-D3(BJ)": 113.8, "CCSD(T)": 118.3, "ωB97M-V in C-PCM": 114.2}}, "net_reaction": {"about": "That bond's reaction with the neutral reagent, between separate molecules in the continuum with no explicit water, each at 1 mol/L but for water, which is pure. Against eight measured equilibria, ωB97M-V's net reactions are 28 kJ/mol (109%) too favourable for the four in which HF replaces a borate's OH, and 6 (47%) off on average for the rest.", "smiles": "C#C[Si](O)(O)O + O >> C#C + O[Si](O)(O)O", "free_energy_at_25_C_kJ_per_mol": {"ωB97M-V": -68.8, "PBE0-D3(BJ)": -60.9, "r²SCAN-D4": -66.5, "LC-ωPBE-D3(BJ)": -66.7, "CCSD(T)": -66.9, "ωB97M-V in C-PCM": -72.9}, "energy_without_thermal_terms_by_ωB97M-V_kJ_per_mol": -62.6}, "starts_in_the_search": 7686, "series": ["Si(OH)₃ bound to an organic group, in which what changes is the group that leaves", "Si(OH)₃–C≡CH with each etchant"], "structures_ang": {"the separate cluster": ["C 1.731 1.353 0.964", "C 0.851 0.666 0.475", "Si -0.462 -0.362 -0.255", "O -1.790 0.532 -0.579", "O 0.041 -1.044 -1.651", "O -0.898 -1.560 0.766", "H 2.510 1.961 1.398", "H -1.710 1.332 -1.121", "H 0.880 -1.531 -1.673", "H -1.154 -1.346 1.676"], "the reactants' complex": ["C 0.320 -4.420 1.572", "C 0.257 -3.260 1.204", "Si 0.171 -1.532 0.627", "O 0.596 -1.466 -0.973", "O -1.378 -1.056 0.703", "O 1.197 -0.671 1.546", "O -0.291 0.559 -2.645", "O 1.847 1.809 0.854", "O -0.226 2.507 -0.779", "O -1.971 1.509 1.059", "H 0.376 -5.446 1.900", "H 1.499 -1.721 -1.222", "H -1.615 -0.093 0.835", "H 1.452 0.259 1.278", "H -1.190 0.343 -2.937", "H -0.010 -0.206 -2.093", "H 2.674 1.832 0.348", "H 1.150 2.124 0.226", "H -0.281 3.389 -1.175", "H -0.272 1.856 -1.530", "H -2.888 1.709 0.817", "H -1.415 1.974 0.386"], "saddle 1": ["C 0.791 -0.991 -2.155", "C 0.513 -0.024 -1.462", "Si 0.075 1.487 -0.447", "O -0.917 1.298 0.929", "O -1.356 1.828 -1.390", "O 0.767 2.963 -0.878", "O 1.502 1.086 0.607", "O -0.813 -1.202 1.894", "O 1.590 -1.208 1.654", "O -1.627 -2.368 -0.371", "H 1.043 -1.839 -2.771", "H -1.841 1.521 0.740", "H -1.170 2.092 -2.302", "H 1.672 3.076 -0.553", "H 1.603 1.686 1.362", "H 1.639 -0.274 1.183", "H -1.188 -1.703 1.113", "H -0.942 -0.242 1.640", "H 0.409 -1.308 1.803", "H 1.880 -1.869 1.003", "H -2.545 -2.173 -0.617", "H -1.086 -1.834 -0.982"], "intermediate 1": ["C -0.613 1.471 -3.200", "C 0.001 1.121 -2.202", "Si 0.987 0.539 -0.639", "O 2.455 1.076 -1.279", "O 1.829 0.040 0.836", "O 0.515 -1.100 -0.914", "O 0.563 -1.293 2.739", "O -0.059 1.475 0.326", "O -1.111 -1.891 0.934", "O -2.504 0.268 0.729", "H -1.154 1.781 -4.080", "H 2.378 1.436 -2.174", "H 2.671 -0.405 0.669", "H 0.063 -1.222 -1.764", "H 1.096 -0.742 2.087", "H 0.236 -0.671 3.408", "H 0.212 1.505 1.257", "H -1.717 0.826 0.503", "H -0.467 -1.697 0.160", "H -0.523 -1.707 1.771", "H -3.080 0.302 -0.051", "H -1.777 -1.113 0.884"], "saddle 2": ["C 0.593 2.753 -1.437", "C -0.083 1.740 -1.223", "Si -1.507 -0.434 -0.749", "O -0.085 -1.106 -1.276", "O -2.294 -1.857 -0.426", "O -1.473 0.271 0.768", "O 0.700 -0.456 2.143", "O -2.493 0.294 -1.847", "O 2.011 1.421 1.046", "O 1.312 -2.469 0.696", "H 1.174 3.641 -1.635", "H 0.536 -0.405 -1.539", "H -3.180 -1.793 -0.045", "H -1.169 1.195 0.690", "H 0.986 -1.326 1.664", "H -0.213 -0.254 1.778", "H -2.138 1.152 -2.134", "H 1.464 1.673 0.260", "H 2.857 1.115 0.682", "H 1.291 0.300 1.737", "H 0.889 -3.306 0.945", "H 0.822 -2.148 -0.099"], "the products' complex": ["C -1.026 -1.647 -3.411", "C -0.029 -0.958 -3.372", "Si -1.457 0.301 0.165", "O -3.032 0.124 -0.237", "O -0.848 1.565 -0.665", "O -1.317 0.475 1.780", "O 1.666 -1.716 1.132", "O 1.332 0.652 2.412", "O -0.701 -1.111 -0.226", "O 1.515 2.424 0.309", "H -1.912 -2.260 -3.451", "H -3.613 0.899 -0.207", "H 0.038 1.915 -0.374", "H -0.403 0.582 2.144", "H 1.581 -0.246 2.072", "H 0.826 -1.609 0.629", "H 1.593 1.840 1.101", "H 1.715 0.731 3.298", "H 1.538 -2.515 1.667", "H -0.596 -1.304 -1.177", "H 0.856 -0.343 -3.340", "H 2.275 2.198 -0.248"], "saddle 3": ["C 2.374 1.397 3.056", "C 1.719 0.716 2.284", "Si 0.733 -0.296 1.070", "O 1.881 -0.689 -0.051", "O -0.381 0.854 0.574", "O 0.203 -1.455 2.113", "O 0.109 -0.956 -2.975", "O -2.905 -0.220 -0.035", "O -0.389 1.605 -2.138", "O -0.477 -1.560 -0.380", "H 2.953 1.997 3.740", "H 2.763 -0.332 0.136", "H -0.324 1.691 1.062", "H -0.292 -2.187 1.714", "H -0.033 0.007 -2.798", "H 1.049 -1.038 -3.196", "H -3.426 -0.461 0.746", "H -2.200 0.370 0.302", "H -1.284 1.896 -2.371", "H -0.435 1.382 -1.183", "H -1.426 -1.307 -0.344", "H -0.209 -1.415 -1.325"], "intermediate 2": ["C 1.159 2.749 -2.859", "C 0.643 2.153 -1.925", "Si -0.158 1.208 -0.469", "O -1.715 1.260 -1.079", "O 0.740 -0.202 -0.709", "O -0.984 0.299 0.992", "O 0.355 2.269 0.719", "O -2.100 -2.060 0.488", "O 0.613 -2.546 0.660", "O 0.620 -0.806 2.804", "H 1.613 3.275 -3.684", "H -1.777 1.679 -1.949", "H 1.360 -0.151 -1.451", "H -1.501 -0.524 0.748", "H 0.792 -1.560 2.195", "H 0.914 2.986 0.384", "H -2.444 -2.183 -0.410", "H -1.211 -2.485 0.485", "H 1.209 -3.235 0.331", "H 0.752 -1.755 0.080", "H 1.480 -0.377 2.929", "H -0.361 0.005 1.720"], "saddle 4": ["C 4.197 -0.503 0.527", "C 3.068 -0.126 0.189", "Si 0.559 0.037 -1.090", "O 0.698 1.398 -0.171", "O 1.556 -0.081 -2.383", "O 0.424 -1.348 -0.196", "O -0.954 0.242 -1.740", "O -2.816 0.413 0.138", "O -1.935 -1.719 1.219", "O -1.483 2.241 1.303", "H 5.183 -0.825 0.826", "H 1.576 1.296 0.274", "H 2.486 -0.185 -2.109", "H 1.252 -1.508 0.298", "H -2.251 0.375 -0.693", "H -1.196 -0.266 -2.530", "H -2.377 1.173 0.691", "H -2.578 -0.470 0.625", "H -2.380 -2.537 0.947", "H -1.063 -1.722 0.754", "H -0.624 2.019 0.869", "H -1.341 2.095 2.252"]}, "run_times": ["search by a learned potential (OrbMol-v2) plus a model of solvation, 2 runs (12 to 22 atoms): 287 to 1,334 s each on 16 vCPUs (AMD EPYC).", "convergence of saddles, with the descents to their ends, by B3LYP-D4 in C-PCM water, in PySCF, 6 runs (22 atoms): 313 to 1,287 s each on 8 vCPUs (AMD EPYC).", "relaxation of the lowest candidates by B3LYP-D4 in C-PCM water, in PySCF, 4 runs (22 atoms): 216 to 358 s each on 8 vCPUs (AMD EPYC).", "vibrations by B3LYP-D4 in C-PCM water, in PySCF, 8 runs (22 atoms): 358 to 474 s each on 16 vCPUs (AMD EPYC, Intel Xeon).", "search by a learned potential (OrbMol-v2) plus a model of solvation, 4 runs (3 to 10 atoms): 10 to 208 s each on 4 vCPUs (AMD EPYC).", "relaxation of the lowest candidates by B3LYP-D4 in C-PCM water, in PySCF, 5 runs (3 to 12 atoms): 16 to 133 s each on 4 vCPUs (AMD EPYC).", "vibrations by B3LYP-D4 in C-PCM water, in PySCF, 5 runs (3 to 12 atoms): 7 to 235 s each on 4 vCPUs (AMD EPYC, Intel Xeon).", "def2-TZVPD single points in PySCF, in four functionals in SMD water, and in ωB97M-V also in C-PCM and a vacuum, 13 runs (3 to 22 atoms): 18 to 737 s each on 4 vCPUs (AMD EPYC, Intel Xeon)."]}